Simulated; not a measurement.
{"material": "amorphous SiO₂/largely crystalline HfO₂ with an oxide layer of 75% Dy and 25% Nb", "family": "dipole layers between amorphous silica and largely crystalline hafnia", "design": {"dopant": "Dy", "codopant": "Nb", "share": 25}, "added_cations_1e14_per_cm2": {"Dy": 5.44, "Nb": 1.81}, "method": "Learned potentials made this structure. NEP89 quenched the two films, and PET-MAD relaxed them, and then, with every mass set to 25 u, melted the middle of the stack at 5000 K, held it at 3200 K for 4.5 ps, cooled it to 1400 K in 9 ps and then to 100 K, and relaxed it. r²SCAN in our DFT code at 500 eV (PAW, Γ point, dipole correction) then relaxed it for up to 12 steps, towards 0.12 eV/Å. Atoms tagged 0 stayed where the potentials put them, and those tagged 2 moved as one body. The undoped stacks' and crystalline oxides' values were calculated beforehand in our DFT code, with the same PAW files. A threshold shift is the vacuum step of a blank, which is the same stack with a layer of HfO₂, less this stack's. The learned potential is poor for open 4f shells, so it melted Y in place of Dy, and only the DFT relaxation tells the two apart. There Dy is trivalent, with its 4f electrons held in the core, so their levels are left out of the gap.", "check_against_measurements": "This method missed its check: for six elements, differences between mean shifts were 0.32 V off, where 0.25 was allowed and predicting no change gives 0.44. That supports a large change's direction, and not its size. The other quantities are unchecked. Measured with Dy alone, in other stacks: about −0.25 V from a 1 nm cap, of which an unknown share reached the interface (Van Elshocht et al., Journal of Vacuum Science and Technology B 27, 209, 2009). No measured shift was compared for Nb.", "limits": "There is no silicon channel, gate metal or fixed charge, and the layer was put at the interface by hand. The potentials have no explicit long-range electrostatics. PET-MAD's energies favour large dipoles more than r²SCAN's do, so it probably exaggerates differences between layers. The slab's free faces can set its gap. The melt's height is fixed by an assumed volume for each oxide, which the added thickness mostly repeats.", "note": "This is one small glass. Its step scatters from glass to glass by 0.6 to 1.2 V, depending on the layer, so only the mean of many is a prediction. A state's shares are as our DFT code divides it among the atoms, and another division would give other shares.", "caution": "Some of these results are doubtful; see the notes after them.", "zero_of_the_shifts": "The blank only adds HfO₂ to HfO₂, which should shift nothing, yet its vacuum step lies 0.26 ± 0.05 V from that of the stack with no layer, for an unknown cause. So the zero of these shifts is unsure by about that much, and those from the blank were mostly more negative than the measured ones.", "threshold_shift_of_all_cells_V": {"mean": -0.32, "standard_error": 0.066, "cells": 128, "mean_from_the_stack_with_no_layer": -0.056}, "r2SCAN": {"vacuum_step_hafnia_less_silica_eV": -0.435, "slab_gap_eV": 3.881, "highest_filled_state_shares": {"O": 0.95, "Si": 0.0, "Hf": 0.03, "Dy": 0.02, "Nb": 0.0}, "lowest_empty_state_shares": {"O": 0.3, "Si": 0.01, "Hf": 0.02, "Dy": 0.01, "Nb": 0.65}, "threshold_shift_V": -0.54, "largest_force_left_eV_per_angstrom": 0.1, "dopants": {"Dy": {"effective_coordination_number": 5.48, "oxygen_bond_angstrom": 2.251, "share_of_its_oxygens_on_Si": 0.33, "share_of_its_oxygens_on_Hf": 0.76}, "Nb": {"effective_coordination_number": 4.66, "oxygen_bond_angstrom": 1.918, "share_of_its_oxygens_on_Si": 0.1, "share_of_its_oxygens_on_Hf": 0.7}}, "Si_O_Si_bridges": 42, "oxygens_on_one_Si": 12, "O_O_bonds": 0}, "structure_from_the_learned_potentials": {"cell_angstrom": [10.5, 10.5, 30.0], "elements": "O O O O O O Si O Si Si Si O O O O O Si Si Si O O O O O O Si Si Si O O O Si O O O O Si O O O O Si O O O O Si Si O O Si Si O O Si O O O O O Si Si Si Si O O O Si O O O Si O O Hf O O Hf O Hf O O O Hf O Hf O O O O Hf O Hf Hf Hf Hf O O O O O O Hf O O O Hf O Hf O O O O Hf O O Hf Hf O O O Hf O O Hf O Hf O O O Hf Hf O O O Hf Hf O O O O Hf O O O O O O Dy Dy O O Dy O O O Nb O O Dy O Dy O Dy O Nb", "tags": "1011100110110100010100100110001000010111100100001000111100111110010101012111221222212211122121112112112221111211222212122112211221112212211122211111111111111111111111", "positions_angstrom": [[8.129, 2.537, 10.298], [5.072, 6.774, 6.782], [5.963, 5.474, 10.197], [7.918, 4.761, 11.724], [2.728, 8.953, 10.447], [7.881, 7.636, 6.445], [1.552, 8.604, 6.788], [5.462, 8.941, 10.766], [4.334, 5.465, 10.038], [4.148, 9.952, 6.62], [9.962, 3.317, 13.76], [3.746, 8.367, 12.818], [2.979, 3.093, 6.69], [5.425, 2.866, 12.074], [3.766, 5.393, 8.512], [9.77, 1.144, 8.877], [4.413, 2.364, 6.921], [5.11, 1.822, 16.003], [8.202, 1.289, 9.281], [3.584, 4.35, 10.952], [1.189, 4.68, 8.272], [5.832, 3.13, 6.613], [2.2, 9.733, 14.422], [2.469, 7.542, 7.652], [9.342, 5.638, 5.724], [1.208, 8.384, 10.717], [4.461, 1.424, 12.042], [9.357, 4.074, 6.171], [6.7, 7.83, 8.637], [0.802, 9.751, 7.651], [0.92, 6.876, 10.102], [0.252, 5.694, 9.132], [4.373, 0.968, 6.073], [9.897, 6.681, 8.132], [2.63, 5.498, 6.189], [7.622, 7.539, 10.917], [3.447, 0.871, 9.074], [10.41, 4.876, 14.132], [0.383, 9.67, 10.129], [4.333, 4.636, 13.641], [8.371, 3.257, 14.164], [7.42, 2.819, 6.893], [1.883, 1.278, 8.891], [3.906, 6.814, 10.757], [0.444, 3.66, 6.083], [4.423, 2.023, 8.51], [1.805, 4.212, 6.815], [0.62, 0.262, 8.891], [0.723, 0.322, 17.487], [3.784, 10.035, 8.213], [9.432, 7.019, 6.592], [6.34, 7.835, 7.059], [5.149, 0.343, 12.93], [9.818, 4.715, 10.001], [6.904, 8.738, 9.996], [1.106, 8.28, 12.34], [8.34, 2.939, 5.485], [7.462, 1.465, 7.826], [9.726, 4.575, 16.88], [3.956, 0.833, 10.619], [3.988, 3.706, 12.383], [6.952, 6.097, 11.363], [4.019, 8.336, 11.187], [3.541, 6.37, 7.238], [8.438, 3.956, 7.569], [7.599, 10.249, 9.815], [2.795, 9.296, 5.915], [9.002, 3.752, 10.986], [5.598, 9.187, 6.495], [0.353, 2.265, 14.522], [0.24, 7.899, 6.048], [2.177, 8.372, 13.593], [7.742, 3.106, 22.497], [3.524, 3.092, 18.88], [10.084, 4.807, 19.104], [3.539, 1.882, 15.906], [7.741, 10.107, 22.498], [3.903, 1.352, 22.994], [5.904, 3.558, 19.667], [1.238, 6.601, 24.089], [7.785, 1.354, 24.454], [10.27, 6.603, 22.695], [10.269, 3.103, 22.697], [4.927, 1.487, 19.26], [2.532, 4.852, 24.465], [1.238, 3.101, 24.09], [8.671, 4.808, 20.821], [8.571, 1.278, 16.73], [8.74, 6.4, 18.814], [7.785, 4.853, 24.452], [6.492, 3.1, 24.084], [3.597, 8.314, 20.86], [9.155, 4.852, 22.982], [2.125, 3.069, 20.337], [7.61, 2.952, 20.464], [7.6, 10.098, 20.365], [0.092, 1.351, 24.51], [0.809, 6.358, 18.657], [6.382, 1.286, 20.682], [5.346, 1.35, 24.515], [9.643, 7.263, 16.233], [4.858, 4.883, 17.142], [1.238, 10.1, 24.09], [0.091, 4.853, 24.511], [2.492, 6.605, 22.508], [8.642, 3.078, 18.743], [7.355, 10.261, 16.989], [8.839, 10.109, 18.709], [2.158, 6.621, 20.266], [10.268, 10.101, 22.698], [3.165, 2.317, 12.626], [3.605, 1.438, 20.904], [5.016, 10.101, 22.702], [6.492, 6.6, 24.083], [2.533, 1.355, 24.466], [5.345, 8.35, 24.515], [7.625, 6.764, 20.418], [9.155, 1.352, 22.982], [8.943, 1.334, 20.77], [2.49, 3.106, 22.507], [7.743, 6.605, 22.497], [6.642, 4.278, 13.749], [3.53, 4.888, 20.774], [2.533, 8.354, 24.464], [3.904, 8.351, 22.992], [1.201, 8.531, 19.96], [7.391, 7.233, 16.029], [5.345, 4.851, 24.515], [7.784, 8.353, 24.452], [1.098, 1.143, 20.233], [2.402, 10.08, 20.392], [10.142, 1.354, 18.73], [0.091, 8.35, 24.512], [5.016, 3.101, 22.702], [5.834, 2.142, 17.446], [6.492, 10.1, 24.084], [9.156, 8.351, 22.982], [9.975, 3.165, 12.12], [7.18, 5.272, 15.379], [5.959, 6.156, 19.484], [5.017, 6.6, 22.7], [3.903, 4.851, 22.994], [2.49, 10.107, 22.508], [0.993, 4.835, 20.639], [7.52, 9.041, 15.198], [3.502, 6.576, 18.76], [5.967, 2.83, 15.039], [2.096, 7.073, 14.536], [3.784, 5.852, 15.445], [4.998, 8.326, 19.024], [5.639, 0.242, 15.85], [7.109, 8.207, 17.68], [7.804, 3.272, 16.591], [8.951, 8.355, 20.78], [6.236, 10.357, 18.7], [0.727, 3.119, 18.764], [0.255, 5.704, 15.804], [6.438, 8.46, 20.596], [5.357, 7.43, 15.554], [5.474, 9.24, 14.268], [6.327, 6.184, 12.836], [10.048, 8.166, 18.517], [1.899, 5.223, 16.36], [1.639, 0.957, 15.609], [3.709, 10.287, 18.901], [4.602, 4.87, 18.944]]}, "structure_after_r2SCAN": {"cell_angstrom": [10.5, 10.5, 30.0], "elements": "O O O O O O Si O Si Si Si O O O O O Si Si Si O O O O O O Si Si Si O O O Si O O O O Si O O O O Si O O O O Si Si O O Si Si O O Si O O O O O Si Si Si Si O O O Si O O O Si O O Hf O O Hf O Hf O O O Hf O Hf O O O O Hf O Hf Hf Hf Hf O O O O O O Hf O O O Hf O Hf O O O O Hf O O Hf Hf O O O Hf O O Hf O Hf O O O Hf Hf O O O Hf Hf O O O O Hf O O O O O O Dy Dy O O Dy O O O Nb O O Dy O Dy O Dy O Nb", "tags": "1011100110110100010100100110001000010111100100001000111100111110010101012111221222212211122121112112112221111211222212122112211221112212211122211111111111111111111111", "positions_angstrom": [[8.09, 2.554, 10.261], [5.072, 6.774, 6.782], [5.95, 5.477, 10.165], [7.892, 4.774, 11.672], [2.701, 8.92, 10.401], [7.881, 7.636, 6.445], [1.552, 8.604, 6.788], [5.426, 8.892, 10.732], [4.323, 5.435, 10.031], [4.148, 9.952, 6.62], [9.889, 3.289, 13.694], [3.662, 8.298, 12.767], [2.979, 3.093, 6.69], [5.397, 2.83, 11.999], [3.766, 5.393, 8.512], [9.77, 1.144, 8.877], [4.413, 2.364, 6.921], [4.987, 1.763, 15.823], [8.202, 1.289, 9.281], [3.559, 4.28, 10.873], [1.189, 4.68, 8.272], [5.832, 3.13, 6.613], [2.217, 9.692, 14.381], [2.469, 7.542, 7.652], [9.342, 5.638, 5.724], [1.18, 8.382, 10.699], [4.472, 1.372, 12.02], [9.357, 4.074, 6.171], [6.7, 7.83, 8.637], [0.802, 9.751, 7.651], [0.909, 6.87, 10.092], [0.252, 5.694, 9.132], [4.373, 0.968, 6.073], [9.897, 6.681, 8.132], [2.63, 5.498, 6.189], [7.625, 7.549, 10.898], [3.447, 0.871, 9.074], [10.337, 4.844, 14.042], [0.364, 9.67, 10.112], [4.275, 4.626, 13.524], [8.284, 3.227, 14.047], [7.42, 2.819, 6.893], [1.883, 1.278, 8.891], [3.864, 6.766, 10.752], [0.444, 3.66, 6.083], [4.423, 2.023, 8.51], [1.805, 4.212, 6.815], [0.62, 0.262, 8.891], [0.535, 0.153, 17.333], [3.784, 10.035, 8.213], [9.432, 7.019, 6.592], [6.34, 7.835, 7.059], [5.181, 0.272, 12.852], [9.8, 4.715, 9.968], [6.888, 8.741, 9.995], [1.042, 8.294, 12.311], [8.34, 2.939, 5.485], [7.462, 1.465, 7.826], [9.566, 4.442, 16.639], [3.952, 0.792, 10.599], [3.939, 3.645, 12.312], [6.936, 6.113, 11.329], [3.979, 8.294, 11.151], [3.541, 6.37, 7.238], [8.438, 3.956, 7.569], [7.581, 10.254, 9.814], [2.795, 9.296, 5.915], [8.974, 3.759, 10.947], [5.598, 9.187, 6.495], [0.259, 2.213, 14.442], [0.24, 7.899, 6.048], [2.106, 8.332, 13.562], [7.411, 2.943, 22.196], [3.265, 2.917, 18.598], [9.82, 4.649, 18.842], [3.418, 1.831, 15.777], [7.411, 9.944, 22.196], [3.572, 1.19, 22.693], [5.608, 3.447, 19.489], [0.907, 6.439, 23.788], [7.455, 1.192, 24.153], [9.939, 6.441, 22.394], [9.938, 2.94, 22.396], [4.64, 1.305, 18.975], [2.202, 4.689, 24.164], [0.908, 2.939, 23.789], [8.372, 4.657, 20.546], [8.441, 1.173, 16.493], [8.446, 6.171, 18.515], [7.454, 4.691, 24.151], [6.162, 2.938, 23.783], [3.295, 8.145, 20.523], [8.825, 4.69, 22.68], [1.864, 2.92, 20.051], [7.324, 2.798, 20.188], [7.286, 9.927, 20.078], [-0.239, 1.189, 24.209], [0.525, 6.209, 18.265], [6.09, 1.123, 20.375], [5.015, 1.188, 24.214], [9.476, 7.177, 16.041], [4.684, 4.608, 16.896], [0.908, 9.938, 23.789], [-0.24, 4.69, 24.21], [2.161, 6.443, 22.207], [8.412, 2.96, 18.501], [7.213, 10.171, 16.773], [8.597, 10.051, 18.484], [1.878, 6.484, 19.93], [9.937, 9.939, 22.397], [3.159, 2.246, 12.592], [3.317, 1.266, 20.601], [4.686, 9.939, 22.401], [6.161, 6.438, 23.782], [2.202, 1.192, 24.165], [5.014, 8.188, 24.214], [7.32, 6.597, 20.115], [8.825, 1.19, 22.681], [8.643, 1.186, 20.504], [2.16, 2.944, 22.206], [7.412, 6.443, 22.196], [6.558, 4.237, 13.626], [3.237, 4.739, 20.469], [2.202, 8.192, 24.162], [3.574, 8.189, 22.691], [0.89, 8.357, 19.673], [7.316, 7.139, 15.914], [5.014, 4.689, 24.214], [7.454, 8.191, 24.15], [0.817, 1.005, 20.009], [2.093, 9.916, 20.079], [9.891, 1.22, 18.504], [-0.24, 8.188, 24.211], [4.686, 2.939, 22.401], [5.725, 2.043, 17.268], [6.162, 9.938, 23.783], [8.825, 8.189, 22.68], [9.941, 3.138, 12.054], [6.991, 5.2, 15.276], [5.679, 6.046, 19.124], [4.686, 6.438, 22.399], [3.572, 4.689, 22.692], [2.16, 9.945, 22.206], [0.719, 4.725, 20.339], [7.346, 8.916, 15.024], [3.223, 6.395, 18.412], [5.854, 2.742, 14.845], [1.982, 7.034, 14.491], [3.679, 5.785, 15.362], [4.707, 8.164, 18.691], [5.492, 0.187, 15.663], [7.21, 8.15, 17.558], [7.646, 3.168, 16.397], [8.637, 8.18, 20.455], [5.952, 10.167, 18.397], [0.49, 2.972, 18.496], [0.19, 5.624, 15.741], [6.118, 8.296, 20.299], [5.178, 7.416, 15.688], [5.295, 9.134, 14.217], [6.279, 6.206, 12.783], [9.688, 8.025, 18.267], [1.824, 5.009, 16.18], [1.522, 0.889, 15.54], [3.42, 10.13, 18.596], [4.341, 4.699, 18.678]]}, "notes_on_the_results": {"known_limit": "Where our DFT code holds a lanthanide's 4f shell in the core, it uses pslibrary's PAW files with an added f projector. That projector was set by agreement with VASP, so a repeat in VASP isn't wholly independent. "}, "run_times": ["melt and quench of 2 cells with the learned potential PET-MAD, 64 runs (166 atoms): 2,020 to 5,031 s each on 4 vCPUs (AMD EPYC, Intel Xeon).", "r²SCAN relaxation in our DFT code, 128 runs (166 atoms): 117 to 952 s each on 16 vCPUs (AMD EPYC, Intel Xeon).", "HSE06 single point in our DFT code, 4 runs (166 atoms): 514 to 1,185 s each on 16 vCPUs (AMD EPYC, Intel Xeon)."]}